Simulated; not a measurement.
{"formula": "K3Sc3SnS8", "space_group": "R-3m", "property": "lattice thermal conductivity", "of": {"temperature_K": 300}, "method": {"name": "the phonons' Boltzmann equation with three-phonon, four-phonon and isotope scattering, and wave-like tunnelling between branches, on forces from r²SCAN", "program": "The DFT code, phono3py 4.13 and FourPhonon 1.3, with our own scripts for the force constants", "known_error": "In our test of r²SCAN near 300 K on 44 crystals that are bonded in three dimensions, it lay typically 13% above single crystals' measured values and 50% above polycrystals', and one in ten was off by a factor of 2."}, "notes": ["The crystal is taken as perfectly ordered, and any mixing of its elements on one kind of site, as in a solid solution, would usually lower the conductivity, and greatly if their masses differ widely.", "The conductivity is a mean over directions, for the perfect lattice as it is at 0 K, whether or not that survives to this temperature.", "The force constants were fitted to the forces in 84 randomly displaced supercells, with Born charges found by perturbation theory with r²SCAN.", "The strongest bonds set the cubic forces' share, which says little of a loosely held atom.", "The carriers' medians are weighted by the heat that each mode carries, and that of the free path needn't be the product of the other two. These medians follow whichever modes still carry the heat, so more scattering can raise them.", "Branches are counted from the lowest at each wavevector.", "The phonons' mesh has 441 wavevectors, and a listed mode's share of the heat is that of all its equivalent wavevectors together. The modes nearest Γ also stand for the longer waves that the mesh misses, so their shares, and those of the lowest frequencies, depend on the mesh.", "Tunnelling between branches is in the conductivity, and is left out of the shares of the heat and of the medians.", "An element's sites are numbered in the order in which the structure lists them.", "Wavevectors q are in the reciprocal axes of the conventional cell.", "The values leave out spin–orbit coupling."], "structure": {"cell": {"a": 7.56, "c": 22.256}, "sites": [["K", "9d", 0.5, 0, 0.5], ["Sc", "9e", 0.5, 0, 0], ["Sn", "3a", 0, 0, 0], ["S", "6c", 0, 0, 0.27], ["S", "18h", 0.1654, 0.8346, 0.0637]], "relaxed_in": "r²SCAN", "starting_structure": "a calculated one from the Alexandria database"}, "values": {"conductivity_W_per_m_K": 2.7, "conductivity_by_axis_W_per_m_K": {"a": 3.2, "b": 3.2, "c": 1.7}, "isotopically_pure_conductivity_W_per_m_K": 2.7, "conductivity_in_100_nm_grains_W_per_m_K": 2.0, "conductivity_by_axis_within_one_100_nm_grain_W_per_m_K": {"a": 2.4, "b": 2.4, "c": 1.2}, "frequency_below_which_heat_is_carried_in_100_nm_grains_cm-1": {"50%": 65, "90%": 249}, "percent_of_heat_by_the_lowest_three_branches_in_100_nm_grains": 63, "lattice_thermal_diffusivity_mm2_per_s": 1.7, "isochoric_heat_capacity_MJ_per_m3_K": 1.56, "heat_carriers": {"median_free_path_nm": 25, "median_speed_km_per_s": 2.9, "median_lifetime_ps": 7.4, "percent_of_heat_capacity_that_carries_half_the_heat": 0.89}, "frequency_below_which_heat_is_carried_cm-1": {"50%": 49, "90%": 188}, "percent_of_heat_by_frequency_cm-1": {"0 to 50": 50, "50 to 100": 29, "100 to 150": 7, "150 to 200": 4, "200 to 250": 2, "250 to 300": 5, "over 300": 2}, "percent_of_heat_by_branch": {"1": 21, "2": 23, "3": 29, "4": 3, "5": 2, "6": 1, "7 to 45": 21}, "modes_that_carry_the_most_heat": [{"branch": 3, "at": "q = (1/7, 0, 0)", "equivalent_wavevectors": 6, "frequency_cm-1": 42, "speed_km_per_s": 5.7, "lifetime_ps": 20, "percent_of_heat": 8.2}, {"branch": 3, "at": "q = (1/7, 0, 1/3)", "equivalent_wavevectors": 6, "frequency_cm-1": 44, "speed_km_per_s": 5.0, "lifetime_ps": 19, "percent_of_heat": 5.0}, {"branch": 2, "at": "q = (1/7, 0, 0)", "equivalent_wavevectors": 6, "frequency_cm-1": 25, "speed_km_per_s": 3.4, "lifetime_ps": 31, "percent_of_heat": 4.7}, {"branch": 1, "at": "q = (0, 1/7, 1/3)", "equivalent_wavevectors": 6, "frequency_cm-1": 25, "speed_km_per_s": 2.9, "lifetime_ps": 42, "percent_of_heat": 3.7}, {"branch": 3, "at": "q = (0, 0, 1/3)", "equivalent_wavevectors": 2, "frequency_cm-1": 25, "speed_km_per_s": 4.9, "lifetime_ps": 45, "percent_of_heat": 3.1}, {"branch": 2, "at": "q = (0, 1/7, 1/3)", "equivalent_wavevectors": 6, "frequency_cm-1": 26, "speed_km_per_s": 3.0, "lifetime_ps": 30, "percent_of_heat": 2.7}, {"branch": 3, "at": "q = (0, 1/7, 1/3)", "equivalent_wavevectors": 6, "frequency_cm-1": 49, "speed_km_per_s": 5.2, "lifetime_ps": 7.5, "percent_of_heat": 2.1}, {"branch": 1, "at": "q = (1/7, 0, 2/3)", "equivalent_wavevectors": 6, "frequency_cm-1": 39, "speed_km_per_s": 3.1, "lifetime_ps": 27, "percent_of_heat": 2.1}], "heat_capacity_weighted_anharmonic_linewidth_percent_of_frequency": 2.1, "cubic_forces_at_classical_thermal_displacements_percent_of_harmonic": 19, "four_phonon_percent_of_heat_carrying_phonons_scattering": 6, "tunnelling_percent_of_conductivity": 12}, "ground_state": {"method": "r²SCAN", "program": "dft", "energy_above_hull_meV_per_atom": 3, "magnetic_order": "none"}, "notes_on_the_results": {"notes": ["The conductivity would be 5% higher without four-phonon scattering, and unchanged in the relaxation-time approximation.", "Our own correction for the longest sound waves, which phono3py's mesh samples poorly, gives 13% of the conductivity.", "The grains' walls are taken to scatter every phonon. The conductivity in grains includes 0.31 W/(m K) of tunnelling, which was calculated again with the walls' scattering added to the modes' widths. The values by axis within one grain include tunnelling.", "Tunnelling isn't calculated again for the mean values without four-phonon scattering and with one isotope of each element, but is held at 0.31 W/(m K).", "By the fitted force constants, the lowest optical mode at Γ is 72 cm⁻¹, moving the atoms mostly perpendicular to c, with 91% of its kinetic energy on K; and the lowest mode of the waves that double the cell, at q = (0, 0, 3/2), is 44 cm⁻¹, moving the atoms mostly perpendicular to c, with 41% of its kinetic energy on S (34% on S2), 35% on Sn and 23% on Sc. A mode can be low because its atoms are heavy, so these shares needn't show which atom is held most loosely.", "A separate calculation of its harmonic spectrum, by frozen waves, found no imaginary mode at its own wavevectors.", "The remaining notes are on the crystal's structure and ground state.", "At its size, the gap in r²SCAN is typically 20 to 40% too narrow, by our tests, and can be under half the real one."]}, "run_times": {"this_property": ["Drawing of randomly displaced supercells: 2 s on 4 vCPUs (AMD EPYC).", "r²SCAN single point, 88 runs: from 6 s (45 atoms, 6 k-points) to 51 s (75 atoms, 9 k-points) on 16 vCPUs, summing to 30 min.", "r²SCAN DFPT permittivity and Born charges with their ground state (15 atoms, 4×4×4 k-mesh, further k-points of its own for the field's response): 50 s on 16 vCPUs (Intel Xeon).", "phono3py and FourPhonon, phonon Boltzmann transport with three-phonon scattering and randomly sampled four-phonon processes, after a fit of force constants to given forces (15 atoms, 441 three-phonon q-points): 3.1 min on 16 vCPUs (AMD EPYC).", "Together these used 9.1 vCPU-hours."]}}